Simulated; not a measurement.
{"formula": "GaGeAsSe", "space_group": "P3m1", "property": "Seebeck coefficient against doping and temperature", "of": {"carriers": "electrons"}, "method": {"name": "Boltzmann equation at a constant relaxation time, on r²SCAN's bands with spin–orbit coupling and without rVV10", "program": "The DFT code and BoltzTraP2 26.3.1", "known_error": "In our tests on 18 doped crystals with gaps under 1 eV in r²SCAN, it missed 76 measured coefficients by 24 μV/K in the median, and nine in ten by under 100."}, "notes": ["BoltzTraP2 interpolated the bands from 458 k-points that symmetry leaves distinct, and misses further points near the edges by about 1 meV.", "Each mass is that of one parabolic band with as many electrons and the same conductivity or Seebeck coefficient. Those are of the electrons alone, and count the undoped crystal's own among them.", "The values without an axis are for grains of all orientations side by side.", "While one sign of carrier conducts, the coefficient depends on how the relaxation time changes with energy, and not on its length. The second set of values has scattering in proportion to the density of states, which in doped crystals missed measurements by more, nearly always falling short, and sometimes had the wrong sign.", "Doping only moves the Fermi level in the static crystal's bands, which is crude at 10²¹ per cm³. Phonon drag and polarons are left out, and whether the crystal can be so doped or so heated isn't calculated."], "caution": "Some of these results are doubtful; see the notes after them.", "values": {"net_doping_per_cm3": [1e+18, 1e+19, 1e+20, 1e+21], "seebeck_coefficient_microvolt_per_K": {"300 K": [-472, -279, -124, -47], "600 K": [-595, -400, -219, -87], "900 K": [-400, -465, -280, -120]}, "seebeck_coefficient_with_scattering_by_density_of_states_microvolt_per_K": {"300 K": [-405, -213, -52, -26], "600 K": [-499, -305, -125, -47], "900 K": [-68, -359, -187, -70]}, "seebeck_coefficient_by_axis_microvolt_per_K": {"a": {"300 K": [-473, -280, -124, -50], "600 K": [-597, -401, -221, -91], "900 K": [-559, -472, -283, -123]}, "c": {"300 K": [-470, -277, -124, -37], "600 K": [-588, -394, -213, -76], "900 K": [-121, -446, -270, -110]}}, "conductivity_over_relaxation_time_1e18_per_ohm_m_s": {"300 K": [0.11, 1.1, 10, 72], "600 K": [0.095, 0.95, 9.0, 69], "900 K": [0.13, 0.83, 8.0, 66]}, "conductivity_over_relaxation_time_by_axis_1e18_per_ohm_m_s": {"a": {"300 K": [0.12, 1.2, 11, 81], "600 K": [0.1, 1.0, 9.8, 78], "900 K": [0.13, 0.91, 8.8, 75]}, "c": {"300 K": [0.092, 0.91, 8.5, 55], "600 K": [0.079, 0.78, 7.4, 52], "900 K": [0.15, 0.67, 6.3, 49]}}, "undoped_seebeck_coefficient_microvolt_per_K": {"600 K": -85, "900 K": -72}, "undoped_seebeck_coefficient_with_scattering_by_density_of_states_microvolt_per_K": {"600 K": 287, "900 K": 243}, "undoped_seebeck_coefficient_by_axis_microvolt_per_K": {"a": {"600 K": -552, "900 K": -406}, "c": {"600 K": 335, "900 K": 242}}, "undoped_conductivity_over_relaxation_time_1e18_per_ohm_m_s": {"600 K": 0.0048, "900 K": 0.11}, "undoped_conductivity_over_relaxation_time_by_axis_1e18_per_ohm_m_s": {"a": {"600 K": 0.0034, "900 K": 0.077}, "c": {"600 K": 0.0076, "900 K": 0.16}}, "undoped_carriers_of_each_sign_per_cm3": {"600 K": 2.6e+16, "900 K": 6.5e+17}, "fermi_level_above_the_conduction_band_bottom_eV": {"300 K": [-0.07, -0.01, 0.08, 0.26], "600 K": [-0.22, -0.09, 0.04, 0.25], "900 K": [-0.37, -0.21, -0.02, 0.23]}, "conductivity_mass_in_electron_masses": {"300 K": [0.26, 0.26, 0.28, 0.39], "600 K": [0.3, 0.3, 0.31, 0.41], "900 K": [0.34, 0.34, 0.35, 0.42]}, "seebeck_mass_in_electron_masses": {"300 K": [0.85, 0.86, 1.0, 1.6], "600 K": [1.1, 1.1, 1.2, 1.5], "900 K": [1.3, 1.3, 1.3, 1.5]}, "highest_power_factor_over_relaxation_time_1e10_W_per_m_K2_s": {"300 K": 20, "600 K": 58, "900 K": 98}, "doping_at_that_power_factor_per_cm3": {"300 K": 4e+20, "600 K": 5e+20, "900 K": 7e+20}, "seebeck_coefficient_at_that_power_factor_microvolt_per_K": {"300 K": -76, "600 K": -124, "900 K": -144}, "with_a_coefficient_of_at_least_100_microvolt_per_K": {"highest_power_factor_over_relaxation_time_1e10_W_per_m_K2_s": {"300 K": 18}, "doping_at_that_power_factor_per_cm3": {"300 K": 2e+20}, "seebeck_coefficient_at_that_power_factor_microvolt_per_K": {"300 K": -100}}, "gap_of_these_bands_eV": 0.77}, "structure": {"cell": {"a": 3.777, "c": 7.911}, "sites": [["Ga", "1a", 0, 0, 0], ["Ge", "1a", 0, 0, 0.3064], ["As", "1b", "1/3", "2/3", 0.4479], ["Se", "1c", "2/3", "1/3", 0.857]], "relaxed_in": "r²SCAN+rVV10", "starting_structure": "a calculated one from the Alexandria database"}, "ground_state": {"method": "r²SCAN+rVV10", "program": "dft", "energy_above_hull_meV_per_atom": 29, "magnetic_order": "none"}, "notes_on_the_results": {"notes": ["The undoped crystal's own electrons and holes change the coefficient by 10 μV/K or more up to 10¹⁸ per cm³ at 900 K, and the second set's often at heavier doping and lower temperature too. Those values hang on the gap, and on giving electrons and holes the same relaxation time. r²SCAN usually makes a gap too narrow. HSE06 gives these bands a gap of 1.10 eV.", "The bands have a gap of 0.77 eV, against a gap of 0.80 eV without spin–orbit coupling.", "Within 0.3 eV of their bottom, the conduction bands have minima at M (3 valleys), at A (one valley, 0.04 eV higher) and at L (3 valleys, 0.12 eV higher). Valleys with a barrier of under 15 meV between them count as one.", "The undoped values hang on the gap, and the coefficient above all on the assumption that electrons and holes have the same relaxation time. At 600 and 900 K the two sets disagree even in its sign, so the bands alone don't settle it. At 600 K they hold only for a perfect crystal, since a real one's defects can outnumber so few carriers. At 300 K the gap is too wide for the sums to give them.", "The highest power factor is sought among the dopings of 10¹⁷ to 10²¹ per cm³ that give the coefficient the carriers' own sign, and leave the Fermi level within 0.5 eV of the gap. At 300 K its coefficient is under 100 μV/K in size, so the carriers' own conduction of heat would leave a poor thermoelectric.", "The remaining notes are on the crystal's structure and ground state.", "At its size, the gap in r²SCAN+rVV10 is typically 20 to 40% too narrow, by our tests, and can be under half the real one."]}, "run_times": {"this_property": ["r²SCAN single point, 2 runs (4 atoms): 6 s (108 k-points) and 10 s (450 k-points) on 4 vCPUs (AMD EPYC).", "r²SCAN single point with band energies, 3 runs (4 atoms, 243 k-points): from 9 s (bands at 42 k-points) to 16 s (bands at 153 k-points) on 4 vCPUs (AMD EPYC), summing to 35 s.", "r²SCAN+SOC single point with band energies (4 atoms, 243 k-points, bands at 54 k-points): 28 s on 4 vCPUs (Intel Xeon).", "r²SCAN+SOC single point with band energies, 3 runs (4 atoms, 243 k-points): from 21 s (bands at 72 k-points) to 28 s (bands at 153 k-points) on 16 vCPUs (Intel Xeon), summing to 76 s.", "BoltzTraP2, band interpolation and Boltzmann transport (4 atoms, 12 bands, 458 irreducible k-points): 30 s on 4 vCPUs (Intel Xeon).", "BoltzTraP2, band interpolation and search for valleys (4 atoms, 12 bands, 458 irreducible k-points): 24 s on 4 vCPUs (Intel Xeon).", "Together these used 29 vCPU-minutes."]}}